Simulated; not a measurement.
{"material": "amorphous SiO₂/largely crystalline HfO₂ with an oxide layer of 50% Ac and 50% Zr", "family": "dipole layers between amorphous silica and largely crystalline hafnia", "design": {"dopant": "Zr", "codopant": "Ac", "share": 50}, "added_cations_1e14_per_cm2": {"Ac": 3.63, "Zr": 3.63}, "method": "Learned potentials made this structure. NEP89 quenched the two films, and PET-MAD relaxed them, and then, with every mass set to 25 u, melted the middle of the stack at 5000 K, held it at 3200 K for 4.5 ps, cooled it to 1400 K in 9 ps and then to 100 K, and relaxed it. r²SCAN at 500 eV (PAW, Γ point, dipole correction) then relaxed it for up to 12 steps, towards 0.12 eV/Å. Atoms tagged 0 stayed where the potentials put them, and those tagged 2 moved as one body. The undoped stacks' and crystalline oxides' values were calculated beforehand in the DFT code, with the same PAW files. A threshold shift is the vacuum step of a blank, which is the same stack with a layer of HfO₂, less this stack's.", "check_against_measurements": "This method missed its check: for six elements, differences between mean shifts were 0.32 V off, where 0.25 was allowed and predicting no change gives 0.44. That supports a large change's direction, and not its size. The other quantities are unchecked. No measured shift was compared for Ac. No measured shift was compared for Zr.", "limits": "There is no silicon channel, gate metal or fixed charge, and the layer was put at the interface by hand. The potentials have no explicit long-range electrostatics. PET-MAD's energies favour large dipoles more than r²SCAN's do, so it probably exaggerates differences between layers. The slab's free faces can set its gap. The melt's height is fixed by an assumed volume for each oxide, which the added thickness mostly repeats.", "note": "This is one small glass. Its step scatters from glass to glass by 0.6 to 1.2 V, depending on the layer, so only the mean of many is a prediction. A state's shares are as the DFT code divides it among the atoms, and another division would give other shares.", "zero_of_the_shifts": "The blank only adds HfO₂ to HfO₂, which should shift nothing, yet its vacuum step lies 0.26 ± 0.05 V from that of the stack with no layer, for an unknown cause. So the zero of these shifts is unsure by about that much, and those from the blank were mostly more negative than the measured ones.", "threshold_shift_of_all_cells_V": {"mean": -0.488, "standard_error": 0.071, "cells": 126, "mean_from_the_stack_with_no_layer": -0.225}, "r2SCAN": {"vacuum_step_hafnia_less_silica_eV": -0.618, "slab_gap_eV": 3.94, "highest_filled_state_shares": {"O": 0.94, "Si": 0.0, "Hf": 0.01, "Ac": 0.04, "Zr": 0.01}, "lowest_empty_state_shares": {"O": 0.55, "Si": 0.09, "Hf": 0.02, "Ac": 0.08, "Zr": 0.26}, "threshold_shift_V": -1.326, "largest_force_left_eV_per_angstrom": 1.276, "dopants": {"Ac": {"effective_coordination_number": 4.81, "oxygen_bond_angstrom": 2.517, "share_of_its_oxygens_on_Si": 0.29, "share_of_its_oxygens_on_Hf": 0.53}, "Zr": {"effective_coordination_number": 4.51, "oxygen_bond_angstrom": 2.031, "share_of_its_oxygens_on_Si": 0.28, "share_of_its_oxygens_on_Hf": 0.5}}, "Si_O_Si_bridges": 42, "oxygens_on_one_Si": 12, "O_O_bonds": 0}, "structure_from_the_learned_potentials": {"cell_angstrom": [10.5, 10.5, 30.0], "elements": "O O O O O Si Si O Si Si Si Si O O O O O O Si O O O Si O Si Si O Si Si O O O O O O Si O O O O Si O O O O Si Si Si O O O Si Si Si O O O O O O O Si O O O Si O O Si Si O O Hf Hf O Hf Hf O Hf O O O O O Hf O O O O Hf O O Hf Hf Hf Hf Hf O Hf O O Hf Hf O O O O O O O O Hf O O Hf O Hf O O O O O Hf O O Hf O O O O O Hf O O O O Hf O Hf O O O Hf O O O Ac Ac Zr Zr O O Ac Zr O O O O O Ac O O O O Zr O", "tags": "1110001010101101001111000100110001011100111010110101001111011100011100002121211222111211111221211111222121112222222222212111111221222111211212221111111111111111111111", "positions_angstrom": [[7.138, 0.507, 9.958], [1.166, 8.291, 10.133], [10.138, 8.135, 12.424], [3.056, 2.138, 5.552], [9.836, 2.84, 7.844], [6.588, 8.017, 8.801], [8.883, 7.726, 13.429], [6.633, 6.939, 7.597], [2.694, 8.257, 9.569], [5.746, 5.693, 7.109], [4.136, 4.415, 11.987], [9.728, 3.36, 6.29], [9.419, 9.742, 10.606], [3.119, 1.457, 13.807], [7.892, 8.933, 8.647], [3.182, 3.266, 11.168], [4.562, 0.267, 6.719], [6.863, 2.815, 7.784], [6.212, 6.706, 11.782], [9.282, 4.406, 10.501], [4.221, 3.983, 13.55], [6.392, 7.355, 10.296], [1.737, 2.535, 6.385], [1.404, 1.349, 7.461], [3.181, 6.99, 6.964], [10.221, 5.66, 10.203], [0.522, 5.616, 8.794], [4.098, 9.515, 7.586], [10.187, 8.336, 10.814], [3.739, 9.631, 13.162], [2.936, 9.624, 8.737], [5.341, 8.984, 8.475], [10.031, 4.957, 6.415], [0.824, 2.642, 12.318], [1.696, 6.51, 6.563], [1.851, 2.206, 11.13], [3.622, 8.292, 10.874], [2.306, 7.552, 13.142], [3.284, 7.019, 8.599], [5.412, 4.876, 8.47], [3.761, 0.645, 12.544], [0.795, 1.918, 9.874], [5.625, 5.138, 11.656], [1.871, 3.975, 7.154], [3.144, 5.676, 11.86], [6.883, 3.196, 6.19], [1.804, 6.02, 12.693], [3.921, 1.114, 17.082], [3.531, 8.483, 6.463], [3.88, 4.173, 19.005], [0.426, 2.668, 5.43], [3.682, 8.166, 12.459], [5.512, 3.273, 8.585], [0.095, 1.511, 8.417], [9.407, 7.07, 10.17], [7.611, 6.971, 12.619], [0.651, 5.762, 11.586], [9.404, 6.604, 14.486], [6.562, 4.777, 6.06], [5.246, 0.982, 11.967], [7.668, 2.12, 11.846], [8.437, 10.214, 9.403], [9.449, 0.382, 8.319], [4.343, 6.039, 6.384], [8.344, 2.953, 5.582], [6.439, 1.574, 10.986], [5.684, 2.716, 10.093], [5.092, 7.429, 12.769], [0.892, 5.282, 7.255], [4.426, 1.811, 6.342], [4.299, 2.592, 7.766], [5.72, 2.302, 5.494], [7.402, 1.754, 24.14], [0.399, 2.813, 20.441], [2.149, 0.611, 24.56], [0.438, 7.93, 20.444], [3.902, 1.761, 24.14], [2.118, 5.458, 16.871], [0.522, 6.173, 15.835], [2.146, 5.864, 24.568], [0.399, 3.014, 22.561], [9.149, 8.304, 24.509], [5.298, 0.265, 17.072], [5.733, 9.393, 20.837], [3.89, 2.8, 20.446], [5.654, 0.61, 24.563], [0.367, 1.385, 18.858], [2.23, 6.855, 20.595], [2.132, 9.379, 20.89], [9.185, 0.177, 19.333], [9.218, 4.165, 20.834], [0.397, 5.54, 22.753], [3.897, 7.014, 24.138], [2.118, 0.079, 19.225], [9.15, 9.672, 23.031], [7.413, 2.775, 20.439], [7.39, 7.969, 20.415], [9.762, 0.371, 16.722], [9.137, 5.459, 19.082], [9.132, 6.866, 20.615], [9.147, 5.862, 24.571], [0.399, 1.757, 24.141], [5.651, 9.675, 23.035], [2.531, 0.222, 16.929], [5.649, 5.866, 24.567], [0.436, 6.53, 18.914], [3.862, 2.492, 16.229], [3.896, 9.426, 19.008], [7.402, 0.289, 22.743], [5.649, 3.053, 24.515], [9.15, 3.049, 24.523], [2.148, 9.678, 23.031], [2.146, 8.306, 24.504], [0.398, 8.266, 22.551], [7.4, 7.011, 24.14], [0.398, 0.292, 22.745], [9.149, 4.421, 23.048], [7.409, 3.012, 22.562], [5.646, 8.307, 24.51], [8.609, 3.201, 16.505], [3.9, 8.266, 22.552], [7.508, 1.335, 18.922], [2.199, 5.44, 19.027], [3.863, 6.738, 18.683], [2.164, 1.594, 20.604], [5.754, 0.16, 19.141], [9.337, 5.907, 16.945], [7.404, 8.261, 22.553], [3.898, 5.539, 22.755], [0.394, 9.353, 18.973], [3.903, 0.292, 22.747], [5.649, 4.427, 23.045], [2.151, 3.052, 24.515], [6.445, 7.429, 15.757], [2.039, 4.163, 20.796], [5.663, 4.109, 20.883], [0.398, 7.013, 24.137], [7.475, 9.358, 18.836], [3.933, 8.0, 20.433], [9.148, 0.606, 24.561], [9.118, 9.39, 20.891], [7.401, 5.538, 22.754], [2.146, 4.425, 23.044], [3.901, 3.014, 22.558], [2.606, 0.773, 11.397], [8.768, 4.054, 13.65], [8.259, 8.398, 16.61], [0.901, 10.234, 15.108], [2.762, 3.177, 14.761], [9.313, 3.218, 12.106], [5.604, 1.624, 20.543], [8.685, 9.064, 14.31], [4.252, 7.158, 16.364], [5.684, 5.331, 19.041], [7.446, 6.704, 18.721], [5.647, 6.85, 20.541], [5.486, 5.283, 17.007], [7.429, 4.155, 18.959], [0.996, 2.447, 15.498], [7.442, 4.908, 15.423], [3.83, 1.468, 18.712], [9.196, 1.618, 20.754], [0.953, 8.032, 15.93], [0.241, 3.913, 18.648], [10.202, 2.395, 17.041], [1.576, 5.227, 14.112]]}, "structure_after_r2SCAN": {"cell_angstrom": [10.5, 10.5, 30.0], "elements": "O O O O O Si Si O Si Si Si Si O O O O O O Si O O O Si O Si Si O Si Si O O O O O O Si O O O O Si O O O O Si Si Si O O O Si Si Si O O O O O O O Si O O O Si O O Si Si O O Hf Hf O Hf Hf O Hf O O O O O Hf O O O O Hf O O Hf Hf Hf Hf Hf O Hf O O Hf Hf O O O O O O O O Hf O O Hf O Hf O O O O O Hf O O Hf O O O O O Hf O O O O Hf O Hf O O O Hf O O O Ac Ac Zr Zr O O Ac Zr O O O O O Ac O O O O Zr O", "tags": "1110001010101101001111000100110001011100111010110101001111011100011100002121211222111211111221211111222121112222222222212111111221222111211212221111111111111111111111", "positions_angstrom": [[7.339, 0.626, 10.058], [1.171, 8.25, 10.097], [10.102, 8.026, 12.353], [3.056, 2.138, 5.552], [9.836, 2.84, 7.844], [6.588, 8.017, 8.801], [8.746, 7.485, 13.195], [6.633, 6.939, 7.597], [2.693, 8.25, 9.546], [5.746, 5.693, 7.109], [4.019, 4.322, 12.001], [9.728, 3.36, 6.29], [9.469, 9.703, 10.588], [3.21, 1.44, 13.447], [7.892, 8.933, 8.647], [3.186, 3.202, 11.062], [4.562, 0.267, 6.719], [6.863, 2.815, 7.784], [6.154, 6.508, 11.674], [9.236, 4.347, 10.428], [4.006, 3.968, 13.575], [6.341, 7.267, 10.231], [1.737, 2.535, 6.385], [1.404, 1.349, 7.461], [3.181, 6.99, 6.964], [10.153, 5.614, 10.152], [0.522, 5.616, 8.794], [4.098, 9.515, 7.586], [10.191, 8.274, 10.745], [3.784, 9.557, 13.007], [2.936, 9.624, 8.737], [5.341, 8.984, 8.475], [10.031, 4.957, 6.415], [0.933, 2.538, 12.292], [1.696, 6.51, 6.563], [1.918, 2.113, 11.073], [3.64, 8.245, 10.81], [2.309, 7.478, 13.044], [3.284, 7.019, 8.599], [5.412, 4.876, 8.47], [3.836, 0.532, 12.333], [0.758, 1.904, 9.88], [5.532, 4.967, 11.631], [1.871, 3.975, 7.154], [3.082, 5.591, 11.743], [6.883, 3.196, 6.19], [1.752, 5.952, 12.581], [3.622, 0.31, 16.633], [3.531, 8.483, 6.463], [3.567, 3.309, 18.505], [0.426, 2.668, 5.43], [3.717, 8.084, 12.38], [5.512, 3.273, 8.585], [0.095, 1.511, 8.417], [9.375, 7.049, 10.071], [7.647, 6.56, 12.354], [0.588, 5.728, 11.496], [9.423, 6.596, 14.369], [6.562, 4.777, 6.06], [5.35, 0.829, 11.823], [7.56, 2.339, 12.051], [8.479, 10.205, 9.409], [9.449, 0.382, 8.319], [4.343, 6.039, 6.384], [8.344, 2.953, 5.582], [6.511, 1.643, 11.031], [5.731, 2.707, 10.074], [5.098, 7.31, 12.636], [0.892, 5.282, 7.255], [4.426, 1.811, 6.342], [4.299, 2.592, 7.766], [5.72, 2.302, 5.494], [7.093, 0.886, 23.598], [0.064, 1.966, 19.901], [1.84, -0.258, 24.017], [0.123, 7.083, 19.875], [3.592, 0.893, 23.597], [1.848, 4.34, 16.328], [0.213, 5.5, 15.676], [1.837, 4.996, 24.025], [0.09, 2.146, 22.018], [8.84, 7.436, 23.966], [5.014, -0.505, 16.565], [5.417, 8.542, 20.326], [3.602, 1.944, 19.932], [5.345, -0.258, 24.02], [0.112, 0.536, 18.382], [1.878, 5.998, 20.072], [1.825, 8.51, 20.362], [8.892, -0.673, 18.753], [8.883, 3.323, 20.311], [0.088, 4.671, 22.21], [3.588, 6.146, 23.595], [1.826, -0.746, 18.725], [8.841, 8.804, 22.488], [7.124, 1.949, 19.895], [7.059, 7.126, 19.897], [9.322, -0.528, 16.508], [8.763, 4.62, 18.488], [8.85, 6.025, 19.992], [8.838, 4.994, 24.028], [0.09, 0.889, 23.598], [5.342, 8.807, 22.492], [2.242, -0.57, 16.526], [5.34, 4.998, 24.024], [0.167, 5.635, 18.185], [3.451, 1.728, 15.902], [3.619, 8.606, 18.518], [7.093, -0.579, 22.2], [5.34, 2.184, 23.972], [8.841, 2.181, 23.98], [1.839, 8.81, 22.488], [1.837, 7.437, 23.961], [0.089, 7.397, 22.008], [7.091, 6.143, 23.597], [0.089, -0.576, 22.202], [8.84, 3.553, 22.505], [7.1, 2.144, 22.019], [5.336, 7.438, 23.967], [8.195, 2.185, 15.806], [3.591, 7.398, 22.008], [7.206, 0.52, 18.389], [1.933, 4.594, 18.544], [3.53, 5.858, 18.15], [1.87, 0.762, 20.114], [5.44, -0.653, 18.666], [8.802, 5.104, 16.43], [7.095, 7.393, 22.01], [3.589, 4.67, 22.212], [0.116, 8.498, 18.454], [3.594, -0.576, 22.204], [5.34, 3.558, 22.502], [1.842, 2.184, 23.972], [6.041, 6.356, 15.047], [1.689, 3.333, 20.251], [5.371, 3.264, 20.348], [0.088, 6.145, 23.594], [7.134, 8.536, 18.359], [3.613, 7.147, 19.887], [8.839, -0.263, 24.018], [8.823, 8.527, 20.348], [7.092, 4.67, 22.211], [1.837, 3.557, 22.501], [3.592, 2.146, 22.015], [2.717, 0.688, 11.131], [9.39, 4.041, 13.727], [7.558, 7.612, 16.076], [0.518, 9.211, 14.874], [2.306, 2.665, 14.667], [9.428, 3.189, 12.083], [5.325, 0.782, 20.068], [8.206, 8.8, 13.956], [3.776, 6.088, 15.646], [5.352, 4.503, 18.509], [7.046, 5.886, 18.226], [5.308, 6.009, 20.059], [5.172, 4.363, 16.538], [7.114, 3.312, 18.396], [0.705, 1.603, 15.156], [6.92, 3.942, 14.909], [3.58, 0.618, 18.269], [8.889, 0.76, 20.218], [1.22, 7.173, 15.847], [-0.276, 3.006, 18.076], [9.75, 1.519, 16.57], [1.468, 5.116, 13.921]]}, "run_times": ["melt and quench of 2 cells with the learned potential PET-MAD, 64 runs (166 atoms): 3,029 to 5,940 s each on 4 vCPUs (AMD EPYC, Intel Xeon).", "r²SCAN relaxation, 128 runs (166 atoms): 300 to 3,095 s each on 16 vCPUs (AMD EPYC, Intel Xeon).", "HSE06 single point, 4 runs (166 atoms): 790 to 1,558 s each on 16 vCPUs (AMD EPYC, Intel Xeon)."]}